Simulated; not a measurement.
{"formula": "MgFeF4", "space_group": "Cmmm", "property": "phonon spectrum", "method": {"name": "harmonic phonons by finite displacements in r²SCAN+U", "program": "The DFT code for the forces and phonopy 4.13 for the dynamical matrices, with our own scripts for the force constants, their interpolation and the sums", "known_error": "In our tests of r²SCAN on magnetic insulators, mostly with a U, the highest optical frequency at Γ, without any longitudinal shift, was typically 1% from the measured one and at worst 35% (17 crystals), and the entropy, which lacks the spins' part, up to 22% too low (4). Those tests had phonopy's usual interpolation, and not this one, which hasn't been tested against measurement. It's least sure for the softest sound waves, which it can make too stiff or too soft, and so for the displacements, above all in layers, chains or molecules."}, "notes": ["The force constants are from frozen waves at 10 distinct wavevectors, on a superlattice that is at least 9 Å across.", "Its magnetic state has less symmetry than its space group, as has any distortion that comes with it, which can split modes, and where it makes two kinds of one named point, the softer is listed.", "The LO–TO splitting is from Born charges and ε∞ found by perturbation theory with PBEsol+U, on the crystal as relaxed in PBEsol+U, with a U of 3.5 eV on Fe, so the longitudinal modes and the highest frequency are less sure than the rest.", "The optical frequencies at Γ are without the shift of the longitudinal modes.", "On a superlattice under 10 Å across the displacements may be off by 5% or more, since it has few of the long waves on which they rest.", "The sums over the modes are given whether or not the crystal survives to each temperature, and leave out anharmonicity, thermal expansion and the spins' part.", "An instability between the calculated wavevectors could be missed, as could a weak one to a uniform strain.", "The Debye temperature is that of a Debye spectrum with the same mean frequency, and can lie far from the usual one, which rests on the sound waves.", "Wavevectors q are in the reciprocal axes of the conventional cell.", "The remaining notes are on the crystal's structure and ground state.", "In our tests on five chlorides and bromides, the gap in r²SCAN with a U was up to 1.5 eV too narrow. We have tested no fluoride, whose gap may be several eV too narrow.", "r²SCAN+U can choose the wrong magnetic order, or give one to a crystal that really has none."], "caution": "The crystal's structure or ground state is in some doubt; see the notes after the results.", "values": {"has_imaginary_modes": false, "highest_frequency_cm-1": 601, "optical_frequencies_at_gamma_cm-1": [68, 167, 174, 209, 250, 256, 289, 340, 351, 360, 380, 387, 408, 476, 512], "highest_longitudinal_frequency_at_gamma_cm-1": 601, "frequencies_at_zone_boundary_cm-1": {"q = (1, 0, 0)": [82, 87, 107, 132, 138, 181, 195, 198, 256, 290, 359, 372, 375, 411, 424, 466, 478, 498], "q = (1, 0, 1/2)": [89, 103, 150, 178, 182, 222, 244, 255, 267, 320, 322, 340, 362, 381, 414, 460, 467, 491], "q = (1/2, 1/2, 0)": [104, 112, 114, 121, 179, 180, 204, 267, 268, 268, 292, 338, 361, 373, 414, 418, 532, 578], "q = (1/2, 1/2, 1/2)": [126, 134, 149, 168, 188, 195, 200, 236, 296, 311, 340, 341, 366, 413, 425, 435, 476, 494], "q = (0, 0, 1/2)": [133, 145, 165, 179, 193, 202, 204, 251, 269, 335, 347, 348, 349, 381, 431, 460, 464, 491]}, "dispersion_cm-1": {"(ζ, 0, 0)": {"ζ = 0": [0, 0, 0, 68, 167, 209, 231, 250, 256, 289, 340, 351, 360, 380, 387, 476, 512, 565], "ζ = 1/4*": [27, 34, 81, 91, 158, 207, 238, 244, 262, 289, 308, 352, 369, 383, 387, 477, 513, 560], "ζ = 1/2*": [54, 68, 105, 143, 150, 200, 229, 229, 268, 282, 290, 357, 376, 387, 399, 479, 505, 545], "ζ = 3/4*": [77, 97, 125, 135, 136, 180, 193, 211, 262, 290, 338, 360, 374, 404, 414, 478, 482, 518], "ζ = 1": [82, 87, 107, 132, 138, 181, 195, 198, 256, 290, 359, 372, 375, 411, 424, 466, 478, 498]}, "(0, ζ, 0)": {"ζ = 0": [0, 0, 0, 68, 167, 174, 250, 254, 256, 289, 340, 351, 361, 380, 387, 408, 512, 601], "ζ = 1/4*": [27, 46, 85, 89, 159, 170, 243, 245, 256, 290, 344, 346, 353, 385, 393, 410, 514, 595], "ζ = 1/2*": [53, 86, 119, 141, 158, 160, 199, 232, 256, 291, 341, 358, 359, 380, 412, 416, 511, 574], "ζ = 3/4*": [73, 108, 131, 132, 138, 159, 191, 214, 256, 291, 359, 369, 376, 378, 421, 439, 495, 534], "ζ = 1": [82, 87, 107, 132, 138, 181, 195, 198, 256, 290, 359, 372, 375, 411, 424, 466, 478, 498]}, "(0, 0, ζ)": {"ζ = 0": [0, 0, 0, 68, 167, 174, 209, 250, 256, 289, 340, 360, 380, 385, 408, 476, 512, 536], "ζ = 1/8*": [36, 49, 83, 89, 171, 197, 201, 246, 262, 300, 332, 350, 381, 387, 403, 474, 508, 531], "ζ = 1/4*": [74, 98, 116, 164, 170, 187, 234, 261, 262, 315, 321, 329, 378, 394, 396, 470, 496, 518], "ζ = 3/8*": [113, 136, 152, 160, 187, 214, 231, 236, 280, 320, 329, 342, 365, 385, 413, 466, 478, 500], "ζ = 1/2": [133, 145, 165, 179, 193, 202, 204, 251, 269, 335, 347, 348, 349, 381, 431, 460, 464, 491]}}, "density_of_states": {"bin_width_cm-1": 40, "percent_of_modes": [0, 1, 8, 11, 11, 9, 6, 10, 12, 9, 7, 6, 7, 2, 1]}, "mean_frequency_cm-1": 288, "mean_frequency_by_element_cm-1": {"Mg": 336, "Fe": 222, "F": 293}, "debye_temperature_of_the_mean_frequency_K": 553, "widest_gap_cm-1": 0, "zero_point_energy_meV_per_atom": 53.6, "vibrational_free_energy_meV_per_atom": {"50 K": 54, "100 K": 52, "200 K": 42, "298 K": 23, "600 K": -72, "1000 K": -256}, "vibrational_entropy_J_per_K_mol_atoms": {"50 K": 1.1, "100 K": 5.0, "200 K": 14.2, "298 K": 21.9, "600 K": 37.7, "1000 K": 50.1}, "isochoric_heat_capacity_J_per_K_mol_atoms": {"50 K": 2.9, "100 K": 9.1, "200 K": 17.4, "298 K": 20.9, "600 K": 23.8, "1000 K": 24.5}, "isochoric_specific_heat_at_298_K_J_per_g_K": 0.802, "mean_on_site_force_constant_N_per_m": {"Mg": 183, "Fe": 204, "F": 115}, "rms_displacement_along_one_axis_at_298_K_Å": {"Mg": 0.084, "Fe": 0.08, "F": 0.105}, "rms_displacement_along_one_axis_at_0_K_Å": {"Mg": 0.051, "Fe": 0.042, "F": 0.063}, "rms_displacement_by_axis_at_298_K_Å": {"Mg": {"a": 0.092, "b": 0.08, "c": 0.079}, "Fe": {"a": 0.08, "b": 0.084, "c": 0.075}, "F": {"a": 0.118, "b": 0.104, "c": 0.092}}}, "structure": {"cell": {"a": 6.608, "b": 6.663, "c": 3.155}, "sites": [["Mg", "2a", 0, 0, 0], ["Fe", "2c", 0.5, 0, 0.5], ["F", "4h", 0.1928, 0, 0.5], ["F", "4i", 0, 0.2935, 0]], "relaxed_in": "r²SCAN+U (U = 2.5 eV on Fe)", "starting_structure": "a calculated one from the Open Quantum Materials Database"}, "ground_state": {"method": "r²SCAN+U", "program": "dft", "energy_above_hull_meV_per_atom": 13, "magnetic_order": "antiferromagnetic", "kind_of_order_is_decided_in_this_method": false}, "notes_on_the_results": {"notes": ["For the interpolation, each force constant, apart from the dipoles' part, which is summed by Ewald's method, is shared among its pair's periodic images, with weights that fall as the seventh power of their distance, and the shares are then adjusted to meet Born and Huang's conditions of rotational invariance and zero stress. That leaves the modes at the superlattice's own wavevectors as they were calculated.", "The zone's boundary is listed only where a wave doubles the cell. The softest mode there has 53% of its kinetic energy on Fe, 25% on F and 22% on Mg, and moves the atoms mostly along a.", "The spectrum has no gap wider than 6 cm⁻¹.", "The forces are those of its calculated antiferromagnetic order at 0 K.", "The dispersion's lines are in the reciprocal axes of the conventional cell, and run from Γ up to the wave that doubles the primitive cell. A point with * is interpolated, which is least sure for the lowest branches, and can make a real mode imaginary, or an imaginary one real. At ζ = 0 the longitudinal modes have their shift for that direction. On a superlattice under 10 Å across, a low mode with * can be off by half or more, as one was in our test of HfVGe. The moments make some equivalent directions unlike. Each line is only one of those, and its indices don't say which.", "The remaining notes are on the crystal's structure and ground state.", "The magnetic order is undecided, since the lowest states are too close to rank with confidence.", "The gap depends on the order: in r²SCAN+U and on the same k-points, another state, with a net moment of 4.0 μB per formula unit, has a gap that is 0.19 eV narrower."]}, "run_times": {"this_property": ["r²SCAN+U single point (12 atoms, 128 k-points, spin-polarised): 25 s on 4 vCPUs (AMD EPYC).", "r²SCAN+U single point, 79 runs (spin-polarised): from 12 s (12 atoms, 128 k-points) to 86 s (48 atoms, 32 k-points) on 16 vCPUs, summing to 44 min.", "PBEsol+U single point, 5 runs (12 atoms, spin-polarised): from 6 s (32 k-points, light settings) to 24 s (270 k-points) on 4 vCPUs (AMD EPYC), summing to 57 s.", "PBEsol+U search for the lowest filling of the orbitals, 2 runs (12 atoms, 18 k-points, spin-polarised, light settings): 4 to 20 s each on 4 vCPUs (AMD EPYC).", "PBEsol+U relaxation (12 atoms, 72 k-points, spin-polarised, 5 steps): 9 s on 16 vCPUs (AMD EPYC).", "PBEsol+U single point with band energies, 2 runs (12 atoms, 270 k-points, spin-polarised): 8 s (bands at 25 k-points) and 11 s (bands at 147 k-points) on 16 vCPUs (AMD EPYC).", "PBEsol+U DFPT permittivity and Born charges with their ground state (12 atoms, 72 k-points, further k-points of its own for the field's response, spin-polarised): 28 s on 16 vCPUs (AMD EPYC).", "phonopy, phonon spectrum and thermal properties from given force constants (6 atoms): 3 s on 4 vCPUs (AMD EPYC).", "phonopy, phonon spectrum and thermal properties from given force constants (6 atoms): 9 s on 1 vCPU (Intel Xeon).", "phonopy, phonon density of states from given force constants (6 atoms): 4 s on 1 vCPU (Intel Xeon).", "phonopy, phonon dispersion from given force constants (6 atoms): 1 s on 1 vCPU (Intel Xeon).", "Together these used 12 vCPU-hours."]}}